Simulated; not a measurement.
{"formula": "PtSe2", "space_group": "R-3m", "property": "Raman spectrum", "method": {"name": "harmonic modes at Γ, from force constants by displacements in r²SCAN+rVV10, and Born charges and Raman tensors by perturbation theory in r²SCAN, with Placzek's formula for a powder's areas at 532 nm and 300 K, off resonance", "program": "The DFT code, with our own scripts for the modes, their symmetries and their areas", "known_error": "In our tests on 40 insulators, half of 110 measured Raman lines were met within 1.4%, and nine in ten within 7%."}, "notes": ["Strongest means of largest area. Widths aren't calculated, and a narrow line may stand taller.", "Only a few kinds of bond are examined in naming a mode's motion, so it may also stretch others.", "The values leave out spin–orbit coupling."], "caution": "Some of these results are doubtful; see the notes after them.", "values": {"lines_allowed_by_symmetry": 6, "strongest_line_cm-1": null, "strongest_line_percent_of_area": null, "strongest_line_efficiency_1e-9_per_cm_per_sr": null, "total_efficiency_1e-9_per_cm_per_sr": null, "lines": [{"frequency_cm-1": 25, "symmetry": "Eg", "area_percent_of_strongest": null, "kinetic_energy_and_motion": "Pt 58%, Se 42%"}, {"frequency_cm-1": 35, "symmetry": "A1g", "area_percent_of_strongest": null, "kinetic_energy_and_motion": "Pt 59%, Se 41%"}, {"frequency_cm-1": 177, "symmetry": "Eg", "area_percent_of_strongest": null, "kinetic_energy_and_motion": "Se 99%"}, {"frequency_cm-1": 209, "symmetry": "A1g", "area_percent_of_strongest": null, "kinetic_energy_and_motion": "Se 100%"}, {"frequency_cm-1": 227, "symmetry": "Eg", "area_percent_of_strongest": null, "kinetic_energy_and_motion": "Se 58%, Pt 42%; stretches Pt–Se"}, {"frequency_cm-1": 235, "symmetry": "A1g", "area_percent_of_strongest": null, "kinetic_energy_and_motion": "Se 59%, Pt 41%; stretches Pt–Se"}], "optical_modes_by_where_symmetry_allows_them": {"Raman": "3A1g + 3Eg", "infrared": "2A2u + 2Eu"}, "mean_electronic_permittivity": 17.8}, "structure": {"cell": {"a": 3.708, "c": 33.216}, "sites": [["Pt", "6c", 0, 0, 0.0804], ["Se", "6c", 0, 0, 0.2132], ["Se", "6c", 0, 0, 0.3745]], "relaxed_in": "r²SCAN+rVV10", "starting_structure": "a calculated one from the Open Quantum Materials Database"}, "ground_state": {"method": "r²SCAN+rVV10", "program": "dft", "energy_above_hull_meV_per_atom": 5, "magnetic_order": "none"}, "notes_on_the_results": {"notes": ["In r²SCAN+rVV10 the crystal has almost no gap, so any laser would be in resonance.", "In r²SCAN+rVV10 the least direct gap is only 0.69 eV, under our limit of 0.7 eV, below which a response of third order depends strongly on the gap, and may not be converged. So the lines' areas are unsettled, and nothing that rests on them counts as a value.", "Its lines under 50 cm⁻¹ aren't counted among the strongest, in the shares or in the efficiencies. They lie close to the laser's own line, and their areas go nearly as the inverse square of an unsure frequency. As calculated, and in percent of the strongest line above 50 cm⁻¹, those areas are 58 at 25 and 52 at 35 cm⁻¹.", "By the unsettled areas, the line of largest area above 50 cm⁻¹, at 177 cm⁻¹ and of symmetry Eg, has an efficiency of 110472 × 10⁻⁹ per cm and steradian, and 59% of the area of all the lines above 50 cm⁻¹. Together, they have 187244 × 10⁻⁹ per cm and steradian.", "For the three strongest lines above 50 cm⁻¹ by the unsettled areas, the sites with at least 15% of the kinetic energy are: Se1 (56%) and Se2 (43%) in the Eg line at 177 cm⁻¹; Se1 (56%) and Se2 (43%) in the A1g line at 209 cm⁻¹; Pt (42%), Se2 (37%) and Se1 (22%) in the Eg line at 227 cm⁻¹. An element's sites are numbered in the structure's order.", "With a least direct gap of only 0.69 eV in r²SCAN+rVV10, the Raman strengths are rough, and in our test a gap of 1.2 eV gave ZnO the wrong strongest line. They grow fast as a gap narrows, so any error in the gap shows in them, and a laser of 2.33 eV that is near the real gap, or above it, gives other strengths, by resonance.", "A separate calculation of its harmonic spectrum, by frozen waves, found no imaginary mode at its own wavevectors.", "The remaining notes are on the crystal's structure and ground state.", "The crystal lies 5 meV per atom above another structure of this formula, a measured one (COD 1539198) in space group P-3m1.", "In r²SCAN+rVV10, a gap as narrow as this crystal's is often half the real one, or less."]}, "run_times": {"this_property": ["r²SCAN+rVV10 finite-difference Γ-point phonons with their ground state (6 atoms, 432 k-points): 36 s on 16 vCPUs (AMD EPYC).", "r²SCAN DFPT permittivity and Born charges with their ground state (6 atoms, 432 k-points, further k-points of its own for the field's response): 47 s on 16 vCPUs (AMD EPYC).", "r²SCAN DFPT Raman tensors and χ⁽²⁾ with their ground state (6 atoms, 6×6×6 k-mesh, 11×11×11 k-mesh for the density and further k-points of its own for the field's response): 7.5 min on 16 vCPUs (AMD EPYC).", "Together these used 2.4 vCPU-hours."]}}